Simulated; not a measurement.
{"formula": "SrAuIn5", "space_group": "P4/mmm", "property": "orbital make-up of the electronic states", "method": {"name": "r²SCAN, with Löwdin's projections of the states", "program": "our DFT code", "known_error": "In our tests on 61 crystals, our DFT code and VASP agreed within 0.05 eV on a centre and 1 point on a share nine times in ten, but another choice of orbitals often changes a share by 10 to 60% of itself, and typically moves a centre by 0.1 eV, or by 0.3 for an early metal's d and 0.7 for a metal's p."}, "notes": ["Our DFT code projects the states on free atoms' orbitals, made orthogonal by Löwdin's method, and our own script averages over energy, so counts and shares are approximate.", "A shell's centre is the mean energy of the middle 80% of its filled states, over all its element's atoms, and its marks are the means around their 10% and 90% points. Its count includes its share of the bonds, so a formally empty shell has one too.", "Energies are from the Fermi level, and states are counted down to −12 eV, or −17 for In 5s and In 5p. A shell may have gaps between its marks, so its centre is a mean and needn't be a level. Weight in a distant band can pull a mark far out, and the centre too.", "Densities of states are of both spins, and are converged to about 5%, except beside narrow peaks and in dips. Those at the Fermi level are averaged over about 0.1 eV, so beside a steep edge they take in its tail.", "The rest of the states lies in shells that aren't named, such as most elements' outer s, or in no orbital, as between the atoms. Most metals' empty p shells aren't projected on, so their neighbours' counts and shares take in part of that weight.", "The empty d shell of Sr is projected on for the shares, and not for the counts.", "The d shell of Sr is wide enough to take in part of the neighbours' states, so its weight at the Fermi level can be too high.", "These states are calculated without spin–orbit coupling, which would split Au 5d and In 5p."], "values": {"filled_shells": {"Au 5d": {"electrons_per_atom": 9.5, "centre_eV": -5.4, "lower_mark_eV": -6.3, "upper_mark_eV": -4.2}, "In 5s": {"electrons_per_atom": 1.3, "centre_eV": -5.26, "lower_mark_eV": -8.2, "upper_mark_eV": -1.6}, "In 5p": {"electrons_per_atom": 2.0, "centre_eV": -3.04, "lower_mark_eV": -7.1, "upper_mark_eV": -0.6}}, "states_at_the_fermi_level_per_eV_per_atom": 0.42, "mean_states_per_eV_per_atom_in_ranges_from_the_fermi_level": {"−1.5 to 0 eV": 0.39, "−0.3 to 0 eV": 0.37, "0 to 0.3 eV": 0.42, "0 to 1.5 eV": 0.4}, "shares_at_the_fermi_level_percent": {"In 5p": 62, "In 5s": 17, "Sr 4d": 12, "Au 5d": 4, "the rest": 5}, "states_at_the_fermi_level_per_eV_per_atom_of_its_element": {"Sr 4d": 0.35, "Au 5d": 0.11, "In 5s": 0.1, "In 5p": 0.37}}, "structure": {"cell": {"a": 4.864, "c": 7.705}, "sites": [["Sr", "1a", 0, 0, 0], ["Au", "1b", 0, 0, 0.5], ["In", "1c", 0.5, 0.5, 0], ["In", "4i", 0, 0.5, 0.2981]], "relaxed_in": "r²SCAN", "starting_structure": "a calculated one from the Alexandria database"}, "ground_state": {"method": "r²SCAN", "program": "our DFT code", "energy_above_hull_meV_per_atom": 74, "magnetic_order": "none"}, "notes_on_the_results": {"notes": ["Within 1.5 eV of the Fermi level the density of states, per eV and atom and averaged over about 0.1 eV, is highest (0.46) at the lower end of that range. Within 1.5 eV of the Fermi level it is lowest (0.34) at +1.30 eV."]}, "run_times": {"this_property": ["Our DFT code, r²SCAN single point with density of states, 2 runs (7 atoms, 245 k-points, 1,764-point k-mesh for the density of states): 30 to 37 s each on 4 vCPUs (AMD EPYC).", "Of these, the runs added for the analysis of the shells (methods run: r²SCAN) used 2.5 vCPU-minutes.", "Of these, the runs added for the analysis of the Fermi level (methods run: r²SCAN) used 2.0 vCPU-minutes.", "A calculation may also rest on runs that weren't added for it."]}}